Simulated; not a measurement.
{"formula": "KNaTe", "space_group": "Pnma", "property": "point defect", "of": {"defect": "Ba on K's site"}, "method": {"name": "r²SCAN+rVV10 supercell at one k-point, searched from several starting structures in PBEsol, corrected for its size, and set against HSE06's band edges", "program": "VASP 6.6.1, with our DFT code for the band edges and the permittivity, and pydefect 0.10.1 for the correction", "known_error": "Twenty donors' levels were 0.15 eV from measured ones on average, but the seven deeper than 0.1 eV were 0.4 off and the worst 1.4; formation energies were 0.5 eV off for Schottky and Frenkel pairs, nearly all in halides, and a like calculation of neutral oxygen vacancies was 0.8 eV off."}, "notes": ["Charges from +1 to −1 were calculated, in a supercell of 48 atoms whose images lie 12.5 Å apart. There, at one k-point, VASP relaxed eight defect structures with PBEsol, and then, with r²SCAN+rVV10, the best at each charge that the defect held. A relaxation stops, often at its first step in the second functional, once it is predicted to gain under 4 meV more in the first or 8 meV in the second, and that gain is counted. One that runs out of steps may have up to 50 meV left. The size correction (after Kumagai and Oba) uses a static permittivity of 7.4 to 8.1 by axis.", "A DX centre isn't ruled out, since the search has missed that deep state of charge −1 in other such donors. Only the nearest neighbours are listed, so longer bonds may be left out. HSE06 often makes so wide a gap too narrow, by a few tenths of an eV or, in the widest, by over 2 eV, so levels may lie further from one edge or both than is given, and one just inside the true gap may be missed. The edges' error also passes into the formation energies of charged states, and of those with a shallow or localised carrier.", "The remaining notes are on the crystal's structure and ground state.", "The gap in r²SCAN+rVV10 is typically 20 to 30% too narrow, by our tests.", "With spin–orbit coupling a gap in r²SCAN+rVV10 is usually too narrow, so it needn't be nearer the real one than the gap without."], "structure": {"cell": {"a": 8.491, "b": 5.106, "c": 9.186}, "sites": [["K", "4c", 0.0113, 0.25, 0.1892], ["Na", "4c", 0.1473, 0.25, 0.5747], ["Te", "4c", 0.2767, 0.25, 0.8952]], "relaxed_in": "r²SCAN+rVV10", "starting_structure": "a measured one from the Crystallography Open Database"}, "values": {"host_band_gap_eV": 2.89, "stable_charges": [1, 0], "further_charges_may_be_stable": true, "transition_levels": [{"charges": "+1/0", "above_valence_band_eV": 2.84, "below_conduction_band_eV": 0.06, "kind": "shallow donor"}], "formation_energy_with_fermi_level_at_valence_band_top_eV": {"+1": -1.92, "0": 0.92}, "formation_energy_with_fermi_level_in_mid_gap_eV": -0.47, "growth_for_these_energies": {"favours_the_defect": "most", "chemical_potentials_from_elements_at_0_K_eV": {"Ba": -0.61, "K": 0.0}, "in_equilibrium_with": ["elemental Na", "solid BaTe from the Materials Project"]}}, "ground_state": {"method": "r²SCAN+rVV10", "program": "our DFT code", "energy_above_hull_meV_per_atom": 0, "magnetic_order": "none"}, "notes_on_the_results": {"notes": ["Aligned by the mean electrostatic potential, HSE06's valence-band top lies 0.27 eV below r²SCAN+rVV10's, and its conduction-band bottom 0.04 eV below r²SCAN+rVV10's, whose gap is 2.66 eV with the supercell's settings. These values leave out spin–orbit coupling, which narrows the ground state's gap by 0.20 eV. Unless it is said below, a deep level stays put while those edges move, so its depth changes by that edge's shift.", "The level (+1/0) is shallow: no deeper state of its electron was found by a search that began in PBEsol, and a hydrogen-like model with a calculated band mass of 0.24 free-electron masses binds it by roughly 0.055 eV.", "At a charge of +1, it has 6 Te at 3.49 to 4.18 Å and 6 Na at 3.70 to 4.10 Å, where K had 6 Te at 3.52 to 4.31 Å and 6 Na at 3.61 to 4.00 Å.", "With the Fermi level less than 1.92 eV above the valence-band top its energy is below zero, so it would form until it had pushed the Fermi level back.", "The remaining notes are on the crystal's structure and ground state.", "An estimate puts this formula's other structure higher. It rests on a stored DFT result in our DFT code's r²SCAN, shifted by a fit to the scale of our DFT code's r²SCAN+rVV10. Only the shift depends on a structure that a learned potential relaxed."]}, "run_times": {"this_property": ["Our DFT code, r²SCAN single point, 2 runs (12 atoms): 6 s (24 k-points) and 15 s (90 k-points) on 4 vCPUs (Intel Xeon).", "Our DFT code, r²SCAN single point with band energies (12 atoms, 24 k-points, bands at 54 k-points): 7 s on 16 vCPUs (Intel Xeon).", "Our DFT code, r²SCAN single point with band energies, 2 runs (12 atoms, bands at 4 k-points): 9 s (24 k-points) and 12 s (54 k-points) on 4 vCPUs (Intel Xeon).", "Our DFT code, HSE06 single point (12 atoms, 45 k-points): 58 s on 16 vCPUs (Intel Xeon).", "Our DFT code, r²SCAN DFPT Γ-point phonons, permittivity and Born charges with their ground state (12 atoms, 54 k-points, 360-point k-mesh for the field's response in a reduced basis): 7.0 min on 16 vCPUs (Intel Xeon).", "pydefect, finite-size charge corrections, 8 runs: 2 to 3 s each on 4 vCPUs (AMD EPYC), summing to 20 s.", "Its runs, timed or not, include those on the perfect crystal, and any on an element, but not those behind its hull of competing phases."]}}